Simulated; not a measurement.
{"formula": "Nb2F5", "space_group": "Im-3m", "property": "a calculation that gave no result", "of": {"calculation": "a fit to the energies of spin orders", "settings": {"transition": "Curie"}}, "method": {"name": "a fit to the energies of spin orders, for the crystal as relaxed in r²SCAN", "program": "The DFT code for the ground state"}, "notes": ["The remaining notes are on the crystal's structure and ground state.", "r²SCAN can choose the wrong magnetic order, or give one to a crystal that really has none."], "caution": "The crystal's structure or ground state is in some doubt; see the notes after the results.", "structure": {"cell": {"a": 8.202}, "sites": [["Nb", "12e", 0.2404, 0, 0], ["F", "6b", 0, 0.5, 0.5], ["F", "24h", 0, 0.2514, 0.2514]], "relaxed_in": "r²SCAN", "starting_structure": "a measured one from the Crystallography Open Database"}, "ground_state": {"method": "r²SCAN", "program": "dft", "energy_above_hull_meV_per_atom": 0, "magnetic_order": "ferromagnetic", "kind_of_order_is_decided_in_this_method": false}, "notes_on_the_results": {"notes": ["The calculation in r²SCAN gave no ordering temperature. The couplings were to be fitted to the energies of collinear orders. 13 runs were made, in cells of up to 42 atoms, of which 8 are left out, for moments that changed their sizes or directions. The k-meshes have 32 to 64 points. That leaves too few to fix the couplings, so there are no values. Spins that turn over or change size with their order don't follow a Heisenberg model.", "The remaining notes are on the crystal's structure and ground state.", "In r²SCAN, a gap as narrow as this crystal's is often half the real one, or less."]}, "run_times": {"this_calculation": ["r²SCAN single point, 8 runs (spin-polarised): from 24 s to 95 s (both of those: 21 atoms, 4×4×4 k-mesh) on 4 vCPUs (AMD EPYC), summing to 8.2 min.", "r²SCAN single point, 10 runs (42 atoms, 32 k-points, spin-polarised): 21 to 48 s each on 16 vCPUs (AMD EPYC), summing to 5.5 min.", "Together these used 2.0 vCPU-hours."]}}